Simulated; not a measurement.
{"formula": "ScAg", "space_group": "Pm-3m", "property": "relaxed structure and ground state", "method": {"name": "SCAN", "program": "VASP 6.6.1", "in_general": "The crystal is relaxed with density functional theory in VASP, a plane-wave PAW code, using SCAN, a meta-GGA functional, with spin. DFT starts from a learned potential's guess (PET-MAD or PET-OMat) where that lies near the starting structure, and from the starting structure too where the guess goes far. A few collinear magnetic orders are tried wherever a moment survives, and the relaxation keeps the starting symmetry unless such an order lowers it. All this is at 0 K, for perfectly ordered crystals, without zero-point energy, spin–orbit coupling, a Hubbard U or long-range dispersion forces. VASP gives the energies, forces and stresses, and our own optimiser moves the atoms and the cell, with the stress corrected for the finite cutoff."}, "structure": {"cell": {"a": 3.393}, "sites": [["Sc", "1a", 0, 0, 0], ["Ag", "1b", 0.5, 0.5, 0.5]], "relaxed_in": "SCAN", "starting_structure": "a measured one from the Crystallography Open Database", "before_relaxation": {"space_group": "Pm-3m", "cell": {"a": 3.412}, "sites": [["Sc", "1a", 0, 0, 0], ["Ag", "1b", 0.5, 0.5, 0.5]]}}, "values": {"volume_Å3_per_atom": 19.54, "density_g_per_cm3": 6.5, "formation_energy_eV_per_atom": -0.36, "band_gap_eV": 0.0, "magnetic_order": "none"}, "measured": ["Measured at an unlisted temperature: a = 3.412 Å (Transactions of the Metallurgical Society of AIME 224, 1082, 1962; COD 1509537). The relaxed volume is 1.7% smaller."], "notes_on_the_results": {"notes": ["Relaxed ScAg: space group Pm-3m, 2 atoms in the primitive cell, 19.54 Å³ per atom, 6.50 g/cm³", "Neighbours: Sc has 8 Ag at 2.94 Å and 6 Sc at 3.39 Å. Ag has 8 Sc at 2.94 Å and 6 Ag at 3.39 Å.", "Formation energy: −0.360 eV per atom, from hcp Sc (space group P6_3/mmc, ferromagnetic in SCAN, unlike the real metal) and fcc Ag (space group Fm-3m).", "Magnetism: no moments. No lower state came from starting with parallel spins.", "Band gap (SCAN): none, so it is a metal. The density of states at the Fermi level, averaged over about 0.1 eV, is 0.64 per eV per atom."]}, "run_times": {"this_calculation": ["VASP, SCAN single point, 3 runs (2 atoms, light settings): from 21 s (108 k-points, spin-polarised) to 37 s (11×11×11 k-mesh, spin-polarised) on 4 vCPUs (AMD EPYC), summing to 80 s.", "The learned potential PET-OMat, finite-difference Hessian to precondition DFT's relaxation, 2 runs (2 atoms): 12 to 14 s each on 4 vCPUs (AMD EPYC).", "VASP, SCAN relaxation, 2 runs (2 atoms, 3 steps): 72 s (1,372 k-points) and 88 s (2,916 k-points) on 4 vCPUs (AMD EPYC).", "VASP, SCAN single point with band energies (2 atoms, 1,024 k-points, bands at 118 k-points): 54 s on 4 vCPUs (AMD EPYC).", "Together these used 21 vCPU-minutes."]}}